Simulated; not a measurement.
{"formula": "Tl2Cr3Se6", "space_group": "C2/m", "property": "magnetic ground state among collinear orders", "method": {"name": "r²SCAN", "program": "dft", "known_error": "On metals of V to Ni other than oxides and halides in our tests, it told rightly whether a magnet has a net moment or is an antiferromagnet in 82 of 96, made strong magnets' net moments 14% too large on average, and gave moments to 13 of 22 that have no magnetic order. Its competing phases and elements may have used any of our builds. Put on one zero, their energies agreed within 0.13 meV per atom in nine of ten, but about one magnetic run in fifty ended in another state."}, "notes": ["The moments are spins alone, and a site's is that within a sphere whose radius is about 0.4 of its atom's shortest bond.", "A label such as Cr1 counts that element's sites, in the structure's order.", "The values with spin–orbit coupling rest on a further run, with no atom moved and the spins started along c. All the others leave it out.", "The polarisation is averaged over about 0.1 eV.", "Moments that are too large can reverse the polarisation's sign, as they do in iron.", "In our tests r²SCAN made most magnetic metals' net moments too large, a few by over half. A weak moment can be several times too large, and even a large one may not be real.", "Without a U, r²SCAN can turn an insulating sulfide or selenide with moments into a metal, as r²SCAN did GaV₄S₈ in our tests, though most such metals had no gap in HSE06 either."], "caution": "Some of these results are doubtful; see the notes after them.", "values": {"magnetic_order": "ferromagnetic", "kind_of_order_is_decided_in_this_method": true, "net_moment_μB_per_formula_unit": 8.3, "magnetisation_T": 0.36, "site_moments_μB": {"Tl": -0.03, "Cr1": 2.91, "Cr2": 2.9, "Se1": -0.14, "Se2": -0.15}, "spin_polarisation_at_fermi_level_percent": 68, "with_spin_orbit": {"sizes_of_spin_moments_μB": {"Cr": 2.91}, "net_spin_moment_μB_per_formula_unit": 8.41}, "without_it_on_the_same_k_points": {"sizes_of_spin_moments_μB": {"Cr": 2.91}, "net_spin_moment_μB_per_formula_unit": 8.39}, "list_of_orders": [{"order": "parallel spins", "energy_meV_per_magnetic_atom": 0}, {"order": "spins opposed in none of the Cr2–Cr2 pairs at 3.68 Å, none of the Cr1–Cr2 pairs at 3.69 Å and half of the Cr2–Cr2 pairs at 7.72 Å", "energy_meV_per_magnetic_atom": 7.2}, {"order": "spins opposed in none of the Cr2–Cr2 pairs at 3.68 Å, none of the Cr1–Cr2 pairs at 3.69 Å and all of the Cr2–Cr2 pairs at 7.72 Å", "energy_meV_per_magnetic_atom": 21}, {"order": "spins opposed in all of the Cr2–Cr2 pairs at 3.68 Å, all of the Cr1–Cr2 pairs at 3.69 Å and all of the Cr2–Cr2 pairs at 7.72 Å", "energy_meV_per_magnetic_atom": 58}]}, "structure": {"cell": {"a": 6.436, "b": 11.183, "c": 7.779, "beta": 106.44}, "sites": [["Tl", "4g", 0, 0.1645, 0], ["Cr", "2c", 0, 0, 0.5], ["Cr", "4h", 0, 0.3296, 0.5], ["Se", "4i", 0.2724, 0, 0.3192], ["Se", "8j", 0.2296, 0.1663, 0.6837]], "relaxed_in": "r²SCAN", "starting_structure": "a calculated one, made by putting other elements into a structure from the Materials Project or the Crystallography Open Database and relaxing it with the learned potential PET-OMat"}, "ground_state": {"method": "r²SCAN", "program": "dft", "energy_above_hull_meV_per_atom": 1}, "notes_on_the_results": {"notes": ["By their coarse meshes of k-points, the list's energies can be several meV off.", "This is the lowest state found from 14 collinear starts. The list's distances and energies, per Cr, are from rougher runs with fewer k-points, on the structure relaxed from parallel spins. With the two compared states relaxed and with the full k-points, the best other state lies 6.3 meV per Cr higher. The list leaves out further states, from +51 up."]}}